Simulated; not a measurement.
{"material": "Sb(0001) on N-ended Ta₂N(11−21) (ε-Fe₂N structure)", "family": "metal films on conducting carbides and nitrides", "design": {"metal": "Sb(0001)", "substrate": "Ta2N(11-21):N"}, "interface": "Sb(0001) on N-ended Ta₂N(11−21) (ε-Fe₂N structure)", "metal_structure": "α-arsenic", "model": "A clean film on a clean face, at 0 K. It is strained to a common cell with at least six of its atoms to a layer, and never to a smaller one or a multiple of that, even where the two lattices match, so it usually meets the face at many different sites. The work of adhesion is the work to part them, or twice the metal's surface energy if that is less. The contact angle follows from it by the Young–Dupré equation.", "method": "r²SCAN+rVV10 with PAW at 450 eV, in the DFT code. The learned potential PET-MAD searched for the face's reconstruction and the film's placing, and DFT relaxed the lowest that it found, with the ceramic's lower half held and the film's outer layers rigid. There is no dipole correction. Each material's crystal and surface energy, and an insulator's band edges, were calculated once beforehand, and aren't among this design's timed runs.", "check_against_measurements": {"summary": "The work of adhesion was compared with published wetting, mostly read at second hand (Samsonov 1980, Xiao 1996, Nicholas 1998, Frage 2002, and others). Nearly all is of liquid drops, whose works were divided by 0.78, the median ratio of the liquids' measured tensions to the calculated surface energies. Only six pairs on these crystals were scored, too few for a verdict. Changes between Ag, Cu, Co and Ni on TiN were 0.89 J/m² off, against 1.68 for predicting none. The one change of substrate was 2.7 J/m² off, against a single doubtful angle for Co on ZrN, so the least change is supported only for a change of metal. On TiN and TiC, Ag, Cu, Co and Sn came out 0.5 to 1.2 J/m² too high. Pairs that reacted in the laboratory or were disputed were left out, though some are allowed here, such as Co on TiC. The angle was not scored, and the height is unchecked. Those six are all on the rock salt structure. Two that were found later, Cu on Mo₂C and Ag on Ti₂SnC, were missed by 0.1 and 0.2 J/m². The second was calculated to wet fully, so its value is just twice silver's surface energy. The other structures are unchecked, as are films of Sb, Bi and compounds.", "properties": {"work of adhesion": {"bar": "missed, with an error in a change of 1.30 J/m² where at most 0.45 was allowed, on 4 independent changes where 8 were needed", "least_change_taken_as_resolved": "1.5 J/m²"}}}, "known_limit": "The work to part is the strained film's, while the metal's surface energy is the unstrained one. The contact angle, the cap on the work of adhesion and any interface energy therefore mix the two, and may be biased where the strain changes the film's area by over 5%, as it does in this cell. The size of that bias wasn't calculated.", "warnings": ["This face's ending names its highest atoms, or an ionic crystal's highest cation, which needn't make up its whole outer plane.", "To fit the cell, the film is strained by over 7% in one direction, far more than a thick film would hold. The work to part is that strained film's, while the metal's surface energy, which sets the contact angle and caps the work of adhesion, is the unstrained one."], "work_of_adhesion_J_per_m2": 0.6, "work_to_part_J_per_m2": 0.72, "work_to_part_before_sides_relax_J_per_m2": 0.88, "work_to_part_by_PET_MAD_J_per_m2": 0.39, "given_back_as_sides_relax_J_per_m2": {"film": 0.05, "ceramic": 0.11}, "contact_angle_degrees": 0, "metal_surface_energy_J_per_m2": 0.3, "ceramic_surface_energy_mean_of_both_faces_J_per_m2": 2.89, "first_layer_above_highest_ceramic_atom_angstrom": 1.99, "first_layer_to_nearest_ceramic_atom": {"Sb–Ta": {"least_angstrom": 3.0, "mean_angstrom": 3.12, "film_atoms": 7, "film_atoms_near_the_least": 7, "near_means_within_angstrom": 0.35}, "Sb–N": {"least_angstrom": 2.62, "mean_angstrom": 2.95, "film_atoms": 7, "film_atoms_near_the_least": 4, "near_means_within_angstrom": 0.35}}, "in_the_top_angstrom_of_a_cell_of_the_bare_face": "4 N and 3 Ta", "area_angstrom2": 102.1, "film_principal_strains": [-0.0224, -0.0801], "angle_as_laid_between_film_shortest_in_plane_bond_and_face_shortest_repeat_degrees": 14.5, "k_mesh": [4, 2, 1], "crystals": ["Ta₂N is indexed in P-31m, with a = 5.279 Å, c = 4.921 Å, as DFT relaxed it. It started from the Materials Project's entry mp-1079438, which PET-MAD relaxed first.", "Sb is indexed in R-3m, with a = 4.328 Å, c = 11.344 Å, as DFT relaxed it. It started from the Crystallography Open Database's entry 9009655, which PET-MAD relaxed first."], "structure_relaxed_by_PET_MAD": {"cell_angstrom": [[7.217, 0.0, 0.0], [2.849, 14.149, 0.0], [0.0, 0.0, 30.951]], "elements": ["Ta", "Ta", "Ta", "Ta", "Ta", "Ta", "N", "N", "Ta", "Ta", "Ta", "Ta", "Ta", "Ta", "N", "N", "N", "N", "Ta", "Ta", "Ta", "Ta", "Ta", "Ta", "N", "N", "Ta", "Ta", "Ta", "Ta", "Ta", "Ta", "N", "N", "N", "N", "Ta", "Ta", "Ta", "Ta", "Ta", "Ta", "N", "N", "Ta", "Ta", "Ta", "Ta", "Ta", "Ta", "N", "N", "N", "N", "Ta", "Ta", "Ta", "Ta", "Ta", "Ta", "N", "N", "Ta", "Ta", "Ta", "Ta", "Ta", "Ta", "N", "N", "N", "N", "Sb", "Sb", "Sb", "Sb", "Sb", "Sb", "Sb", "Sb", "Sb", "Sb", "Sb", "Sb", "Sb", "Sb", "Sb", "Sb", "Sb", "Sb", "Sb", "Sb", "Sb", "Sb", "Sb", "Sb", "Sb", "Sb", "Sb", "Sb", "Sb", "Sb", "Sb", "Sb", "Sb", "Sb", "Sb", "Sb", "Sb", "Sb", "Sb", "Sb", "Sb", "Sb"], "positions_angstrom": [[5.106, 4.09, 5.674], [6.53, 11.165, 5.674], [3.019, 6.564, 5.656], [4.444, 13.639, 5.656], [6.937, 1.785, 5.663], [8.361, 8.86, 5.663], [1.862, 1.575, 5.519], [3.287, 8.65, 5.519], [2.045, 3.654, 5.948], [3.469, 10.729, 5.948], [3.994, 1.327, 5.938], [5.418, 8.402, 5.938], [7.42, 6.055, 5.875], [8.844, 13.13, 5.875], [7.181, 3.943, 5.5], [8.605, 11.017, 5.5], [3.555, 4.91, 6.831], [4.979, 11.984, 6.831], [1.729, 1.43, 7.822], [3.154, 8.504, 7.822], [7.042, 3.779, 7.852], [8.466, 10.854, 7.852], [5.095, 6.152, 7.803], [6.52, 13.227, 7.803], [7.208, 5.921, 7.96], [8.632, 12.996, 7.96], [5.968, 0.986, 8.215], [7.393, 8.061, 8.215], [2.098, 5.686, 8.199], [3.522, 12.761, 8.199], [4.06, 3.332, 8.212], [5.484, 10.407, 8.212], [3.608, 6.893, 9.187], [5.033, 13.968, 9.187], [7.47, 2.177, 9.187], [8.894, 9.252, 9.187], [7.073, 5.786, 10.151], [8.473, 12.839, 10.138], [3.642, 1.096, 10.149], [5.087, 8.153, 10.152], [1.705, 3.4, 10.176], [3.155, 10.462, 10.17], [3.833, 3.2, 10.373], [5.284, 10.255, 10.378], [4.07, 5.299, 10.547], [5.517, 12.355, 10.532], [5.97, 2.897, 10.604], [7.42, 9.953, 10.61], [0.674, 0.538, 10.505], [2.112, 7.601, 10.548], [7.582, 4.124, 13.653], [9.116, 11.306, 13.58], [5.615, 6.575, 11.503], [7.004, 13.659, 11.465], [3.658, 2.979, 12.51], [5.112, 10.066, 12.527], [1.734, 5.347, 12.724], [3.165, 12.418, 12.524], [5.655, 0.635, 12.438], [7.13, 7.701, 12.497], [0.527, 0.375, 12.688], [2.022, 7.464, 12.782], [0.843, 2.47, 12.725], [2.29, 9.56, 12.761], [2.653, 0.152, 12.875], [4.144, 7.207, 12.924], [5.968, 4.846, 12.769], [7.425, 12.003, 12.794], [4.164, 1.362, 13.59], [5.672, 8.489, 13.575], [3.825, 5.076, 12.807], [5.246, 12.166, 12.791], [11.647, 15.243, 15.622], [7.893, 13.058, 15.639], [11.731, 11.148, 15.805], [11.411, 19.526, 15.785], [15.112, 17.399, 15.488], [11.139, 23.237, 15.824], [14.624, 21.288, 15.877], [9.119, 15.278, 16.993], [12.858, 13.266, 17.415], [9.335, 11.24, 17.377], [8.953, 19.318, 17.328], [12.758, 17.359, 17.168], [15.921, 23.342, 17.386], [12.4, 21.405, 17.679], [14.029, 15.474, 20.159], [10.53, 13.452, 20.159], [7.03, 11.431, 20.159], [13.812, 19.516, 20.159], [10.312, 17.495, 20.159], [13.595, 23.559, 20.159], [10.096, 21.538, 20.159], [11.624, 15.474, 21.669], [8.124, 13.452, 21.669], [11.841, 11.431, 21.669], [11.407, 19.516, 21.669], [15.124, 17.495, 21.669], [11.19, 23.559, 21.669], [14.907, 21.538, 21.669], [9.218, 15.474, 23.94], [12.935, 13.452, 23.94], [9.435, 11.431, 23.94], [9.001, 19.516, 23.94], [12.718, 17.495, 23.94], [16.001, 23.559, 23.94], [12.501, 21.538, 23.94], [14.029, 15.474, 25.451], [10.53, 13.452, 25.451], [7.03, 11.431, 25.451], [13.812, 19.516, 25.451], [10.312, 17.495, 25.451], [13.595, 23.559, 25.451], [10.096, 21.538, 25.451]]}, "structure_relaxed_by_DFT": {"cell_angstrom": [[7.217, 0.0, 0.0], [2.849, 14.149, 0.0], [0.0, 0.0, 30.951]], "elements": ["Ta", "Ta", "Ta", "Ta", "Ta", "Ta", "N", "N", "Ta", "Ta", "Ta", "Ta", "Ta", "Ta", "N", "N", "N", "N", "Ta", "Ta", "Ta", "Ta", "Ta", "Ta", "N", "N", "Ta", "Ta", "Ta", "Ta", "Ta", "Ta", "N", "N", "N", "N", "Ta", "Ta", "Ta", "Ta", "Ta", "Ta", "N", "N", "Ta", "Ta", "Ta", "Ta", "Ta", "Ta", "N", "N", "N", "N", "Ta", "Ta", "Ta", "Ta", "Ta", "Ta", "N", "N", "Ta", "Ta", "Ta", "Ta", "Ta", "Ta", "N", "N", "N", "N", "Sb", "Sb", "Sb", "Sb", "Sb", "Sb", "Sb", "Sb", "Sb", "Sb", "Sb", "Sb", "Sb", "Sb", "Sb", "Sb", "Sb", "Sb", "Sb", "Sb", "Sb", "Sb", "Sb", "Sb", "Sb", "Sb", "Sb", "Sb", "Sb", "Sb", "Sb", "Sb", "Sb", "Sb", "Sb", "Sb", "Sb", "Sb", "Sb", "Sb", "Sb", "Sb"], "positions_angstrom": [[5.106, 4.09, 5.674], [6.53, 11.165, 5.674], [3.019, 6.564, 5.656], [4.444, 13.639, 5.656], [6.937, 1.785, 5.663], [8.361, 8.86, 5.663], [1.862, 1.575, 5.519], [3.287, 8.65, 5.519], [2.045, 3.654, 5.948], [3.469, 10.729, 5.948], [3.994, 1.327, 5.938], [5.418, 8.402, 5.938], [7.42, 6.055, 5.875], [8.844, 13.13, 5.875], [7.181, 3.943, 5.5], [8.605, 11.017, 5.5], [3.555, 4.91, 6.831], [4.979, 11.984, 6.831], [1.729, 1.43, 7.822], [3.154, 8.504, 7.822], [7.042, 3.779, 7.852], [8.466, 10.854, 7.852], [5.095, 6.152, 7.803], [6.52, 13.227, 7.803], [7.208, 5.921, 7.96], [8.632, 12.996, 7.96], [5.968, 0.986, 8.215], [7.393, 8.061, 8.215], [2.098, 5.686, 8.199], [3.522, 12.761, 8.199], [4.06, 3.332, 8.212], [5.484, 10.407, 8.212], [3.608, 6.893, 9.187], [5.033, 13.968, 9.187], [7.47, 2.177, 9.187], [8.894, 9.252, 9.187], [7.072, 5.784, 10.144], [8.467, 12.839, 10.119], [3.658, 1.083, 10.135], [5.091, 8.148, 10.17], [1.716, 3.399, 10.174], [3.16, 10.465, 10.178], [3.833, 3.198, 10.406], [5.273, 10.256, 10.422], [4.061, 5.308, 10.546], [5.51, 12.363, 10.518], [5.966, 2.906, 10.572], [7.403, 9.958, 10.591], [0.672, 0.539, 10.51], [2.12, 7.615, 10.556], [7.588, 4.173, 13.645], [9.139, 11.364, 13.572], [5.625, 6.586, 11.48], [7.012, 13.662, 11.448], [3.68, 2.982, 12.54], [5.127, 10.074, 12.589], [1.755, 5.379, 12.709], [3.183, 12.447, 12.522], [5.634, 0.655, 12.414], [7.106, 7.748, 12.489], [0.499, 0.391, 12.693], [2.014, 7.466, 12.76], [0.802, 2.516, 12.687], [2.231, 9.59, 12.75], [2.618, 0.191, 12.822], [4.118, 7.251, 12.88], [5.986, 4.851, 12.708], [7.454, 11.96, 12.707], [4.16, 1.339, 13.586], [5.651, 8.456, 13.617], [3.83, 5.115, 12.759], [5.281, 12.209, 12.723], [11.638, 15.201, 15.504], [7.831, 13.051, 15.532], [11.754, 11.162, 15.64], [11.405, 19.52, 15.767], [15.006, 17.43, 15.436], [11.193, 23.217, 15.723], [14.63, 21.303, 15.851], [9.098, 15.288, 16.818], [12.817, 13.257, 17.339], [9.344, 11.254, 17.215], [8.945, 19.316, 17.259], [12.649, 17.318, 17.125], [15.957, 23.375, 17.248], [12.413, 21.407, 17.657], [14.037, 15.48, 20.074], [10.537, 13.459, 20.074], [7.037, 11.438, 20.074], [13.82, 19.523, 20.074], [10.32, 17.502, 20.074], [13.603, 23.566, 20.074], [10.103, 21.544, 20.074], [11.631, 15.48, 21.584], [8.132, 13.459, 21.584], [11.848, 11.438, 21.584], [11.414, 19.523, 21.584], [15.131, 17.502, 21.584], [11.197, 23.566, 21.584], [14.914, 21.545, 21.584], [9.226, 15.481, 23.855], [12.943, 13.459, 23.855], [9.443, 11.438, 23.855], [9.009, 19.523, 23.855], [12.726, 17.502, 23.855], [16.009, 23.566, 23.855], [12.509, 21.545, 23.855], [14.037, 15.48, 25.366], [10.537, 13.459, 25.366], [7.037, 11.438, 25.366], [13.82, 19.523, 25.366], [10.32, 17.502, 25.366], [13.603, 23.566, 25.366], [10.103, 21.544, 25.366]]}, "work_of_adhesion_is_capped": "The calculated work to part is larger than the metal's own work of cohesion, so the work of adhesion is the latter. The work to part is the interface's, and a margin of under about 0.1 J/m² doesn't settle which would break first.", "run_times": ["search of a film's placings with PET-MAD (114 atoms): 80 s on 16 vCPUs (AMD EPYC).", "r²SCAN+rVV10 relaxation of a slab, 5 runs (42 to 114 atoms): 80 to 566 s each on 16 vCPUs (AMD EPYC, Intel Xeon)."]}